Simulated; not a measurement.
{"formula": "Ba3Pb2(BO3)3Cl", "space_group": "C222_1", "property": "electronic permittivity and Born charges", "method": {"name": "HSE06 perturbation theory, with the ions held, on the structure from r²SCAN", "program": "dft", "known_error": "In our tests of HSE06 on 19 crystals without moments, the electronic permittivity was typically 2% from the measured one, and at worst 35% too low."}, "notes": ["The indices and the reflectance, at normal incidence, hold well below the gap and above the vibrations, and the polarisability is by Clausius and Mossotti's relation. A single permittivity is a mean over directions, and the single index and the reflectance follow from the mean electronic permittivity. The principal indices are listed lowest first, and the birefringence is their spread.", "Tensors have x along a and y in the plane of a and b, and a Born tensor is that of the atom at its site's listed position, with a row for each direction of the field. An element's sites are numbered in the structure's order.", "The structure's stability wasn't tested in HSE06.", "The values leave out spin–orbit coupling.", "The remaining notes are on the crystal's structure and ground state.", "The gap in r²SCAN is typically 20 to 30% too narrow, by our tests.", "With spin–orbit coupling a gap in r²SCAN is usually too narrow, so it needn't be nearer the real one than the gap without."], "structure": {"cell": {"a": 10.508, "b": 14.358, "c": 7.968}, "sites": [["Ba", "4a", 0.2347, 0, 0], ["Ba", "4b", 0, 0.3484, 0.25], ["Ba", "4b", 0, 0.6437, 0.25], ["Pb", "8c", 0.1468, 0.1206, 0.4227], ["B", "4a", 0.6241, 0, 0], ["B", "8c", 0.2093, 0.2166, 0.0429], ["O", "4a", 0.493, 0, 0], ["O", "8c", 0.1331, 0.1623, 0.1448], ["O", "8c", 0.163, 0.3016, 0.9888], ["O", "8c", 0.1714, 0.3129, 0.4953], ["O", "8c", 0.1883, 0.4917, 0.8482], ["Cl", "4b", 0, 0.9421, 0.25]], "relaxed_in": "r²SCAN", "starting_structure": "a measured one from the Crystallography Open Database"}, "values": {"electronic_permittivity": 3.43, "refractive_index": 1.85, "principal_refractive_indices": [1.843, 1.854, 1.861], "birefringence": 0.018, "reflectance_below_the_gap": 0.089, "electronic_polarisability_Å3_per_formula_unit": 32.1, "electronic_permittivity_tensor": [[3.46, 0, 0], [0, 3.44, 0], [0, 0, 3.4]], "born_charges_e": [{"site": "Ba1", "mean": 2.77, "tensor": [[2.79, 0, 0], [0, 2.78, 0.41], [0, 0.44, 2.74]]}, {"site": "Ba2", "mean": 2.8, "tensor": [[2.75, 0, -0.15], [0, 2.73, 0], [-0.03, 0, 2.92]]}, {"site": "Ba3", "mean": 2.72, "tensor": [[2.88, 0, -0.37], [0, 2.33, 0], [-0.29, 0, 2.93]]}, {"site": "Pb", "mean": 3.03, "tensor": [[3.14, 0.09, 0.08], [0.14, 2.95, -0.29], [0.29, -0.09, 2.99]]}, {"site": "B1", "mean": 1.92, "tensor": [[2.8, 0, 0], [0, 0.69, 0.91], [0, 0.25, 2.27]]}, {"site": "B2", "mean": 2.12, "tensor": [[2.21, -0.06, -0.94], [-0.16, 2.71, -1.09], [-1.19, -1.26, 1.43]]}, {"site": "O1", "mean": -2.05, "tensor": [[-2.95, 0, 0], [0, -1.55, -0.25], [0, -0.08, -1.65]]}, {"site": "O2", "mean": -2.24, "tensor": [[-1.83, -0.37, 0.56], [-0.39, -2.03, 0.9], [0.66, 0.74, -2.85]]}, {"site": "O3", "mean": -2.11, "tensor": [[-2.33, -0.07, 0.17], [0.02, -2.52, 0.66], [0.26, 0.84, -1.49]]}, {"site": "O4", "mean": -2.05, "tensor": [[-2.37, 0.38, -0.45], [0.17, -2.23, -0.14], [-0.62, -0.16, -1.53]]}, {"site": "O5", "mean": -2.04, "tensor": [[-2.22, 0.39, 0.26], [0.54, -1.69, -0.26], [0.16, -0.08, -2.22]]}, {"site": "Cl", "mean": -1.58, "tensor": [[-1.48, 0, -0.46], [0, -1.38, 0], [-0.37, 0, -1.87]]}]}, "ground_state": {"method": "r²SCAN", "program": "dft", "energy_above_hull_meV_per_atom": 0, "magnetic_order": "none"}, "run_times": {"this_property": ["HSE06 single point (36 atoms, 6 k-points): 1.7 min on 16 vCPUs (Intel Xeon).", "HSE06 DFPT permittivity and Born charges with their ground state (36 atoms, 6 k-points, further k-points of its own for the field's response): 2.2 min on 32 vCPUs (Intel Xeon).", "Together these used 96 vCPU-minutes."]}}